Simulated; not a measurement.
{"series": "Ions by the loss of Br from Ru(allyl)Br(CO)ₙ, in the gas", "what_changes": "the number of CO ligands, n", "about": "These values are gathered from the members' own records, and the series may have further members that aren't given here. A pair of members is compared in the methods that have both. The methods disagree on it if two put it in opposite orders, each by more than any stated margin, and it's otherwise too close to tell if one is within that margin. Signs are counted likewise. A percentage is null where the mean size is within the margin. Agreement between methods doesn't show that they're right.", "quantities": [{"quantity": "the threshold at 0 K of dissociative attachment, with the electron on what is lost, in eV", "methods_and_checks": ["A threshold is the least energy that an electron has to bring for the parts at rest, with no barrier or resonance calculated, and a negative one means that the step gives out energy. Single points in PySCF, in a triple-zeta basis with diffuse functions (quadruple zeta for CCSD(T)), on ωB97X-D3(BJ) structures, with a shared spin–orbit shift and, unless the value is vertical, zero-point energy. A member may never have been made. Each ion has the lowest form that any start reached. Other isomers weren't searched for, and may lie lower. Thresholds of attachment aren't checked against measurements."], "members": [{"member": "e⁻ + Ru(allyl)Br → Ru(allyl) + Br⁻", "ωB97M-V": 0.26, "PBE0-D3(BJ)": 0.43, "r²SCAN-D4": 0.52, "B2GP-PLYP-D3(BJ)": 0.35, "CCSD(T)": 0.35}, {"member": "e⁻ + Ru(allyl)Br(CO) → Ru(allyl)(CO) + Br⁻", "ωB97M-V": 0.06, "PBE0-D3(BJ)": 0.21, "r²SCAN-D4": 0.34, "B2GP-PLYP-D3(BJ)": 0.41, "CCSD(T)": 0.35}, {"member": "e⁻ + Ru(allyl)Br(CO)2 → Ru(allyl)(CO)2 + Br⁻", "ωB97M-V": -0.71, "PBE0-D3(BJ)": -0.66, "r²SCAN-D4": -0.56, "B2GP-PLYP-D3(BJ)": -0.54}, {"member": "e⁻ + Ru(allyl)Br(CO)3 → Ru(allyl)(CO)3 + Br⁻", "ωB97M-V": -0.27, "PBE0-D3(BJ)": -0.31, "r²SCAN-D4": -0.38, "B2GP-PLYP-D3(BJ)": -0.21}], "agreement": {"margin": 0.05, "all methods": {"on_each_member's_sign": {"agree": 4, "disagree": 0}, "on_each_pair's_order": {"agree": 5, "disagree": 1}}, "PBE0-D3(BJ) against ωB97M-V": {"on_each_member's_sign": {"agree": 4, "disagree": 0}, "on_each_pair's_order": {"agree": 6, "disagree": 0}, "mean_difference": 0.0825, "mean_absolute_difference_as_percent_of_the_mean_size": 31.5, "mean_absolute_difference_in_changes_between_members_as_percent_of_their_mean_size": 22.5}, "r²SCAN-D4 against ωB97M-V": {"on_each_member's_sign": {"agree": 4, "disagree": 0}, "on_each_pair's_order": {"agree": 6, "disagree": 0}, "mean_difference": 0.145, "mean_absolute_difference_as_percent_of_the_mean_size": 61.5, "mean_absolute_difference_in_changes_between_members_as_percent_of_their_mean_size": 39.5}, "B2GP-PLYP-D3(BJ) against ωB97M-V": {"on_each_member's_sign": {"agree": 4, "disagree": 0}, "on_each_pair's_order": {"agree": 5, "disagree": 1}, "mean_difference": 0.167, "mean_absolute_difference_as_percent_of_the_mean_size": 51.5, "mean_absolute_difference_in_changes_between_members_as_percent_of_their_mean_size": 29.3}, "CCSD(T) against ωB97M-V": {"on_each_member's_sign": {"agree": 2, "disagree": 0}, "on_each_pair's_order": {"agree": 0, "disagree": 0, "too_close_to_tell": 1}, "mean_difference": 0.19, "mean_absolute_difference_as_percent_of_the_mean_size": 118.7, "mean_absolute_difference_in_changes_between_members_as_percent_of_their_mean_size": 100.0}}}, {"quantity": "the threshold at 0 K of dissociative ionisation, in eV", "methods_and_checks": ["A threshold is the least energy that an electron has to bring for the parts at rest, with no barrier or resonance calculated, and a negative one means that the step gives out energy. Single points in PySCF, in a triple-zeta basis with diffuse functions (quadruple zeta for CCSD(T)), on ωB97X-D3(BJ) structures, with a shared spin–orbit shift and, unless the value is vertical, zero-point energy. A member may never have been made. Each ion has the lowest form that any start reached. Other isomers weren't searched for, and may lie lower. The check that follows covers only the members that are marked as within it. On 16 measured thresholds of dissociative ionisation (of halomethanes, three hydrides and three carbonyls), ωB97M-V is off by a mean of 0.25 eV (2.1%), which passes the limit of 3% that was set beforehand, as do its trends."], "members": [{"member": "e⁻ + Ru(allyl)Br → Ru(allyl)⁺ + Br + 2 e⁻", "ωB97M-V": 9.98, "PBE0-D3(BJ)": 10.18, "r²SCAN-D4": 10.37, "B2GP-PLYP-D3(BJ)": 10.22, "CCSD(T)": 10.22}, {"member": "e⁻ + Ru(allyl)Br(CO) → Ru(allyl)(CO)⁺ + Br + 2 e⁻", "ωB97M-V": 10.26, "PBE0-D3(BJ)": 10.49, "r²SCAN-D4": 10.68, "B2GP-PLYP-D3(BJ)": 10.61, "CCSD(T)": 10.52}, {"member": "e⁻ + Ru(allyl)Br(CO)2 → Ru(allyl)(CO)2⁺ + Br + 2 e⁻", "ωB97M-V": 9.75, "PBE0-D3(BJ)": 9.91, "r²SCAN-D4": 10.1, "B2GP-PLYP-D3(BJ)": 9.95}, {"member": "e⁻ + Ru(allyl)Br(CO)3 → Ru(allyl)(CO)3⁺ + Br + 2 e⁻", "ωB97M-V": 9.6, "PBE0-D3(BJ)": 9.75, "r²SCAN-D4": 9.86, "B2GP-PLYP-D3(BJ)": 9.88}], "agreement": {"margin": 0.05, "all methods": {"on_each_member's_sign": {"agree": 4, "disagree": 0}, "on_each_pair's_order": {"agree": 6, "disagree": 0}}, "PBE0-D3(BJ) against ωB97M-V": {"on_each_member's_sign": {"agree": 4, "disagree": 0}, "on_each_pair's_order": {"agree": 6, "disagree": 0}, "mean_difference": 0.185, "mean_absolute_difference_as_percent_of_the_mean_size": 1.9, "mean_absolute_difference_in_changes_between_members_as_percent_of_their_mean_size": 12.7}, "r²SCAN-D4 against ωB97M-V": {"on_each_member's_sign": {"agree": 4, "disagree": 0}, "on_each_pair's_order": {"agree": 6, "disagree": 0}, "mean_difference": 0.355, "mean_absolute_difference_as_percent_of_the_mean_size": 3.6, "mean_absolute_difference_in_changes_between_members_as_percent_of_their_mean_size": 23.5}, "B2GP-PLYP-D3(BJ) against ωB97M-V": {"on_each_member's_sign": {"agree": 4, "disagree": 0}, "on_each_pair's_order": {"agree": 6, "disagree": 0}, "mean_difference": 0.268, "mean_absolute_difference_as_percent_of_the_mean_size": 2.7, "mean_absolute_difference_in_changes_between_members_as_percent_of_their_mean_size": 22.2}, "CCSD(T) against ωB97M-V": {"on_each_member's_sign": {"agree": 2, "disagree": 0}, "on_each_pair's_order": {"agree": 1, "disagree": 0}, "mean_difference": 0.25, "mean_absolute_difference_as_percent_of_the_mean_size": 2.5, "mean_absolute_difference_in_changes_between_members_as_percent_of_their_mean_size": 7.1}}}, {"quantity": "the threshold at 0 K of dissociative attachment, with the electron on what remains, in eV", "methods_and_checks": ["A threshold is the least energy that an electron has to bring for the parts at rest, with no barrier or resonance calculated, and a negative one means that the step gives out energy. Single points in PySCF, in a triple-zeta basis with diffuse functions (quadruple zeta for CCSD(T)), on ωB97X-D3(BJ) structures, with a shared spin–orbit shift and, unless the value is vertical, zero-point energy. A member may never have been made. Each ion has the lowest form that any start reached. Other isomers weren't searched for, and may lie lower. Thresholds of attachment aren't checked against measurements."], "members": [{"member": "e⁻ + Ru(allyl)Br → Ru(allyl)⁻ + Br", "note": "The triplet of Ru(allyl)⁻ lies too close to its singlet to be sure of its spin. In ωB97M-V, Ru(allyl)⁻ is a mixture of spins (⟨S²⟩ is 0.88, against 0.00 for a pure singlet), and no energy is corrected for that. Its own record has more doubts.", "ωB97M-V": 3.35, "PBE0-D3(BJ)": 3.45, "r²SCAN-D4": 3.49, "B2GP-PLYP-D3(BJ)": 3.38, "CCSD(T)": 3.29}, {"member": "e⁻ + Ru(allyl)Br(CO) → Ru(allyl)(CO)⁻ + Br", "note": "The triplet of Ru(allyl)(CO)⁻ lies too close to its singlet to be sure of its spin.", "ωB97M-V": 2.47, "PBE0-D3(BJ)": 2.53, "r²SCAN-D4": 2.58, "B2GP-PLYP-D3(BJ)": 2.22, "CCSD(T)": 2.34}, {"member": "e⁻ + Ru(allyl)Br(CO)2 → Ru(allyl)(CO)2⁻ + Br", "ωB97M-V": 0.98, "PBE0-D3(BJ)": 0.94, "r²SCAN-D4": 0.94, "B2GP-PLYP-D3(BJ)": 0.5}, {"member": "e⁻ + Ru(allyl)Br(CO)3 → Ru(allyl)(CO)3⁻ + Br", "ωB97M-V": 1.06, "PBE0-D3(BJ)": 0.93, "r²SCAN-D4": 0.82, "B2GP-PLYP-D3(BJ)": 0.67}], "agreement": {"margin": 0.05, "all methods": {"on_each_member's_sign": {"agree": 4, "disagree": 0}, "on_each_pair's_order": {"agree": 5, "disagree": 1}}, "PBE0-D3(BJ) against ωB97M-V": {"on_each_member's_sign": {"agree": 4, "disagree": 0}, "on_each_pair's_order": {"agree": 5, "disagree": 0, "too_close_to_tell": 1}, "mean_difference": -0.0025, "mean_absolute_difference_as_percent_of_the_mean_size": 4.2, "mean_absolute_difference_in_changes_between_members_as_percent_of_their_mean_size": 9.3}, "r²SCAN-D4 against ωB97M-V": {"on_each_member's_sign": {"agree": 4, "disagree": 0}, "on_each_pair's_order": {"agree": 5, "disagree": 1}, "mean_difference": -0.0075, "mean_absolute_difference_as_percent_of_the_mean_size": 6.7, "mean_absolute_difference_in_changes_between_members_as_percent_of_their_mean_size": 15.1}, "B2GP-PLYP-D3(BJ) against ωB97M-V": {"on_each_member's_sign": {"agree": 4, "disagree": 0}, "on_each_pair's_order": {"agree": 6, "disagree": 0}, "mean_difference": -0.273, "mean_absolute_difference_as_percent_of_the_mean_size": 14.6, "mean_absolute_difference_in_changes_between_members_as_percent_of_their_mean_size": 19.6}, "CCSD(T) against ωB97M-V": {"on_each_member's_sign": {"agree": 2, "disagree": 0}, "on_each_pair's_order": {"agree": 1, "disagree": 0}, "mean_difference": -0.095, "mean_absolute_difference_as_percent_of_the_mean_size": 3.3, "mean_absolute_difference_in_changes_between_members_as_percent_of_their_mean_size": 8.0}}}]}